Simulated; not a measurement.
{"formula": "Ca2FeCrO5", "space_group": "Pnma", "property": "effective masses", "method": {"name": "r²SCAN+U without spin–orbit coupling or phonons, as the bare bands' conductivity masses, averaged over each edge's carriers at 300 K", "program": "The DFT code and BoltzTraP2 26.3.1"}, "notes": ["A carrier's mass is the harmonic mean over directions.", "The distance to the next band is the least at one k-point, among the states within 0.1 eV of the edge.", "The moments are held in their order, which a real crystal may have lost at 300 K. Another order, even of nearly the same energy, can halve or double a heavy mass.", "Values are capped at 50 mₑ. A heavier mass is only rough, and the interpolation's noise can make it far too light.", "These masses can depend strongly on the U, and with the same U two codes differed by a quarter in one of our tests. Real carriers in such a crystal may hop as small polarons, which are left out.", "Coordinates of k are in the reciprocal axes of the conventional cell.", "The remaining notes are on the crystal's structure and ground state.", "In our tests on oxides, the gap in r²SCAN with a U missed measured ones by 0.5 eV on average, and was about as often too wide as too narrow.", "r²SCAN+U can choose the wrong magnetic order, or give one to a crystal that really has none."], "caution": "Some of these results are doubtful; see the notes after them.", "values": {"electron_mass_mₑ": 12, "electron_masses_by_direction_mₑ": {"along b": 6.4, "along a": 19, "along c": 23}, "electron_density_of_states_mass_mₑ": 12, "effective_density_of_conduction_states_at_300_K_per_cm3": 9.8e+20, "conduction_bottom_at": "zone-boundary point k = (0.5, 0, 0.5)", "distance_to_the_next_conduction_band_of_its_spin_eV": 0.0, "hole_mass_mₑ": 3.4, "hole_masses_by_direction_mₑ": {"along a": 2.2, "along c": 2.3, "along b": "over 50"}, "hole_density_of_states_mass_mₑ": 5.0, "effective_density_of_valence_states_at_300_K_per_cm3": 2.8e+20, "valence_top_at": "zone-boundary point k = (0.5, 0, 0.5)", "distance_to_the_next_valence_band_of_its_spin_eV": 0.0}, "structure": {"cell": {"a": 5.4, "b": 14.52, "c": 5.593}, "sites": [["Ca", "8d", 0.02, 0.106, 0.4758], ["Fe", "4c", 0.0554, 0.25, 0.9329], ["Cr", "4a", 0, 0, 0], ["O", "4c", 0.4053, 0.25, 0.8761], ["O", "8d", 0.0237, 0.6377, 0.9283], ["O", "8d", 0.238, 0.517, 0.2618]], "relaxed_in": "r²SCAN+U (U = 2.5 eV on Fe and 1 eV on Cr)", "starting_structure": "a calculated one from the Materials Project"}, "ground_state": {"method": "r²SCAN+U", "program": "dft", "energy_above_hull_meV_per_atom": 10, "magnetic_order": "antiferromagnetic"}, "notes_on_the_results": {"notes": ["Holes, whose edge lies at the zone-boundary point k = (0.5, 0, 0.5): 2.20 mₑ along a, 2.33 along c and 480 along b, with a harmonic mean of 3.39. Their density-of-states mass, with all bands and valleys, is 5.02 mₑ. At the edge's own wavevector, the next band of its spin lies 0.01 eV lower. Among the states within 0.1 eV of the edge, that vertical distance falls to zero.", "The gap of these bands, 1.73 eV, is well under HSE06's, 2.99, but HSE06 can overstate the gaps of such compounds, so either may be the nearer.", "A check of the slopes at some points suggests that the interpolation makes the electrons about 7% too light."], "on_the_method": {"known_error": "We have no test on magnets or on bands as narrow as its electrons' and holes', whose masses depend strongly on the functional and the U, and whose real carriers often hop as small polarons."}}, "run_times": {"this_property": ["r²SCAN+U single point with band energies, 6 runs (36 atoms, 100 k-points, spin-polarised): from 73 s (bands at 47 k-points) to 3.6 min (bands at 320 k-points) on 16 vCPUs (AMD EPYC), summing to 15 min.", "BoltzTraP2, band interpolation and Boltzmann transport (36 atoms, 22 bands, 608 irreducible k-points): 22 s on 4 vCPUs (AMD EPYC).", "Together these used 3.9 vCPU-hours."]}}